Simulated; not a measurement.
{"formula": "WRu2Pt", "space_group": "P4/mmm", "property": "Mössbauer parameters", "of": {"nucleus": "99Ru"}, "method": {"name": "r²SCAN", "program": "dft", "known_error": "In our tests its isomer shifts missed 11 measured ones by 0.06 mm/s on average, of a range of 1.9."}, "notes": ["The parameters are for atoms at rest. Velocities are for the γ ray of 89.4 keV. The coupling is eQVzz, for the excited level's tabulated quadrupole moment Q of +231 mb (Stone, IAEA, INDC(NDS)-0833, 2021).", "The isomer shift is against Ru metal, from the density at the nucleus by a straight line that is fitted to the measured shifts of 11 sites. Four of those are complex ions, which we calculated in salts of our own choice. We haven't compared this nucleus's calculated couplings with measured ones.", "Spin–orbit coupling is left out, which can move the gradients at and beside W and Pt. In our tests it moved some heavy elements' by next to nothing, and Bi's in Bi₂Se₃ by over half."], "structure": {"cell": {"a": 3.9, "c": 3.777}, "sites": [["W", "1a", 0, 0, 0], ["Ru", "2e", 0, 0.5, 0.5], ["Pt", "1c", 0.5, 0.5, 0]], "relaxed_in": "r²SCAN", "starting_structure": "a calculated one from the Alexandria database"}, "values": {"sites": {"Ru": {"isomer_shift_mm_per_s": -0.12, "quadrupole_coupling_mm_per_s": 0.17, "Vzz_1e21_V_per_m2": 2.18, "asymmetry": 0.27, "Vzz_axis": "along c"}}}, "ground_state": {"method": "r²SCAN", "program": "dft", "energy_above_hull_meV_per_atom": 69, "magnetic_order": "none"}, "notes_on_the_results": {"notes": ["By Löwdin's projections, Ru's d orbitals hold 7.28 electrons, and dxy + dx²−y² − (dxz + dyz)/2 − dz² is 0.00, with z along the axis of Vzz. These counts move charge from anions to cations, so they compare only between sites with like neighbours, and to about 0.03 electron. A positive imbalance makes Vzz more positive, but uneven p orbitals, which aren't counted, often outweigh it.", "The remaining notes are on the crystal's structure and ground state.", "The crystal lies 69 meV per atom above another structure of this formula, one from our own calculations in space group Cmcm."]}, "run_times": {"this_property": ["r²SCAN single point with electric field gradients (4 atoms, 16,800 k-points): 12 s on 16 vCPUs (AMD EPYC).", "r²SCAN single point with electric field gradients (4 atoms, 6,750 k-points): 12 s on 4 vCPUs (AMD EPYC).", "r²SCAN single point (4 atoms, 3,456 k-points): 15 s on 4 vCPUs (AMD EPYC).", "Together these used 5.0 vCPU-minutes."]}}